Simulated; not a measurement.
{"formula": "SrGe(PO4)2", "space_group": "C2/c", "property": "spin–orbit splittings at the band edges", "method": {"name": "r²SCAN with spin–orbit coupling", "program": "dft", "known_error": "In our tests on 11 semiconductors with no atom heavier than tellurium, r²SCAN's split-off energies were typically 5% under the measured ones (in Carrier and Wei, arXiv:cond-mat/0403409), while its gaps are usually too narrow, and its spin splittings have had only one test against measurement (Sakano et al., arXiv:1205.3005)."}, "notes": ["The bands, and so the gap, were made self-consistent with spin–orbit coupling, with no atom moved.", "The crystal has an inversion, which with time reversal keeps every level twofold, so no band's spins are split.", "Coordinates of k are in the reciprocal axes of the conventional cell.", "The remaining notes are on the crystal's structure and ground state.", "The gap in r²SCAN is typically 20 to 30% too narrow, by our tests."], "structure": {"cell": {"a": 16.241, "b": 5.077, "c": 7.898, "beta": 115.28}, "sites": [["Sr", "4e", 0, 0.6979, 0.25], ["Ge", "4c", 0.25, 0.25, 0], ["P", "8f", 0.1473, 0.2411, 0.263], ["O", "8f", 0.0524, 0.2731, 0.1097], ["O", "8f", 0.1505, 0.0219, 0.8683], ["O", "8f", 0.1645, 0.4723, 0.404], ["O", "8f", 0.2252, 0.2345, 0.2043]], "relaxed_in": "r²SCAN", "starting_structure": "a measured one from the Crystallography Open Database"}, "values": {"r²SCAN_gap_without_the_coupling_eV": 5.3, "r²SCAN_gap_with_the_coupling_eV": 5.3, "valence_top_at": "zone-boundary point k = (1, 0, 0)", "conduction_bottom_at": "Γ", "valence_spin_splitting_meV": 0, "valence_spin_splitting_coefficient_α_eV_Å": 0, "conduction_spin_splitting_meV": 0, "conduction_spin_splitting_coefficient_α_eV_Å": 0}, "ground_state": {"method": "r²SCAN", "program": "dft", "energy_above_hull_meV_per_atom": 0, "magnetic_order": "none"}, "notes_on_the_results": {"notes": ["Without the coupling, neither edge is a threefold level that lies clear of the other bands, so no split-off energy is given."]}, "run_times": {"this_property": ["r²SCAN+SOC single point with band energies (24 atoms, 36 k-points, with a search for the band edges over many further k-points): 23 s on 16 vCPUs (AMD EPYC)."]}}